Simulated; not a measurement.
{"formula": "AuRh2Se4", "space_group": "Fd-3m", "property": "band gap", "method": {"name": "HSE06, without phonons or spin–orbit coupling", "program": "dft", "known_error": "In our tests HSE06 closed several narrow gaps, of up to 0.3 eV, and an optical one of 0.75 eV. A zero can also be false where the real crystal has a lower symmetry."}, "notes": ["The calculation keeps the crystal's symmetry, so it could miss a gap that needs orbitals or charges to order, or atoms to pair."], "values": {"band_gap_eV": 0.0, "band_gap_with_spin_orbit_eV": null}, "structure": {"origin_choice": 2, "cell": {"a": 10.532}, "sites": [["Au", "8a", 0.125, 0.125, 0.125], ["Rh", "16d", 0.5, 0.5, 0.5], ["Se", "32e", 0.2644, 0.2644, 0.2644]], "relaxed_in": "r²SCAN", "starting_structure": "a guess, made by putting other elements into another crystal's structure, and relaxing or resizing it with learned potentials"}, "ground_state": {"method": "r²SCAN", "program": "dft", "energy_above_hull_meV_per_atom": 33, "band_gap_eV": 0.0, "band_gap_with_spin_orbit_eV": 0.0, "magnetic_order": "none"}, "notes_on_the_results": {"notes": ["HSE06 with spin–orbit coupling wasn't run, since so plain a metal would have no gap with it either."]}, "run_times": {"this_property": ["HSE06 single point with band energies (14 atoms, 4×4×4 k-mesh, bands at 3 k-points): 62 s on 16 vCPUs (Intel Xeon).", "HSE06 single point (14 atoms, 4×4×4 k-mesh): 44 s on 16 vCPUs (Intel Xeon).", "Together these used 28 vCPU-minutes."]}}